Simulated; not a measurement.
{"formula": "RbNbV2O8", "space_group": "Pnma", "property": "effective masses", "method": {"name": "r²SCAN without spin–orbit coupling or phonons, as the bare bands' conductivity masses, averaged over each edge's carriers at 300 K", "program": "The DFT code and BoltzTraP2 26.3.1", "known_error": "We have no test on bands as narrow as its holes', whose masses depend strongly on the functional, and whose real carriers often hop as small polarons, while in our tests the electrons' masses of 12 semiconductors were 8% off HSE06's."}, "notes": ["A carrier's mass is the harmonic mean over directions.", "The distance to the next band is the least at one k-point, among the states within 0.1 eV of the edge.", "Coordinates of k are in the reciprocal axes of the conventional cell.", "The remaining notes are on the crystal's structure and ground state.", "In a chromate or an alkali metal's vanadate, the gap in r²SCAN can be too wide, as four were by 15 to 23% in our tests."], "structure": {"cell": {"a": 14.878, "b": 5.598, "c": 9.094}, "sites": [["Rb", "4c", 0.1112, 0.25, 0.0565], ["Nb", "4c", 0.1605, 0.25, 0.5028], ["V", "4c", 0.3369, 0.25, 0.2476], ["V", "4c", 0.4388, 0.25, 0.8164], ["O", "4c", 0.0385, 0.25, 0.5858], ["O", "4c", 0.2828, 0.25, 0.4195], ["O", "4c", 0.4437, 0.25, 0.2733], ["O", "4c", 0.4577, 0.25, 0.6411], ["O", "8d", 0.1246, 0.0032, 0.3602], ["O", "8d", 0.1953, 0.0014, 0.6475]], "relaxed_in": "r²SCAN", "starting_structure": "a calculated one from the Materials Project"}, "values": {"electron_mass_mₑ": 2.6, "electron_masses_by_direction_mₑ": {"along b": 1.3, "along c": 3.2, "along a": 17}, "electron_density_of_states_mass_mₑ": 6.9, "effective_density_of_conduction_states_at_300_K_per_cm3": 4.5e+20, "conduction_bottom_at": "near k = (0, 0.26, 0.07)", "distance_to_the_next_conduction_band_eV": 0.0, "hole_mass_mₑ": 11, "hole_masses_by_direction_mₑ": {"along b": 9.4, "along a": 10, "along c": 15}, "hole_density_of_states_mass_mₑ": 16, "effective_density_of_valence_states_at_300_K_per_cm3": 1.6e+21, "valence_top_at": "near k = (0, 0.26, 0.07)", "distance_to_the_next_valence_band_eV": 0.0}, "ground_state": {"method": "r²SCAN", "program": "dft", "energy_above_hull_meV_per_atom": 0, "magnetic_order": "none"}, "run_times": {"this_property": ["r²SCAN single point with band energies, 6 runs (48 atoms, 12 k-points): from 17 s (bands at 22 k-points) to 3.3 min (bands at 320 k-points) on 16 vCPUs (AMD EPYC), summing to 8.8 min.", "r²SCAN single point with band energies (48 atoms, 12 k-points, bands at 2 k-points): 21 s on 4 vCPUs (AMD EPYC).", "BoltzTraP2, band interpolation and Boltzmann transport (48 atoms, 22 bands, 464 irreducible k-points): 15 s on 4 vCPUs (AMD EPYC).", "Together these used 2.4 vCPU-hours."]}}